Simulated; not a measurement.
{"material": "amorphous B₀.₉Y₀.₁O₁.₅ on InSb", "family": "amorphous insulators on silicon, germanium and other cubic channels", "design": {"channel": "InSb", "host": "B", "guest": "Y", "share": 0.1, "nitrogen": 0}, "what": "one cell of amorphous B₀.₉Y₀.₁O₁.₅", "formula": "Y5B45O75", "method": "Quenched from the melt with the learned potential PET-MAD, which also gave the vibrations, and relaxed with its cell in r²SCAN (our DFT code). The gap with vibrations is from one snapshot, so its difference from the gap at rest is noisy. A gap is at Γ. It passes over one filled level for every 20 anions, and up to as many empty ones that are spread over fewer than ten atoms. The optical permittivity is from r²SCAN in VASP.", "check_against_measurements": {"summary": "This method failed its check, against internal photoemission from one group on 12 channels and photoemission from seven groups on silicon. Between channels, a change in the insulator's conduction edge over the channel's valence edge was 0.68 eV off (root mean square), where 0.5 was allowed and predicting no change gives 0.70. A change of insulator was 0.69 eV off for electrons, against 0.64, and 0.87 for holes, against 0.92. Without silica, both were about twice as far off as predicting no change. Against internal photoemission, the conduction edges of insulators other than silica lay 0.5 eV too low on silicon, on average, and 0.5 eV too high on germanium. Barriers for holes were 0.7 eV too high on average, and Al₂O₃'s and HfO₂'s on silicon 0.9 to 2.3 eV too high. Nine of the alloy channels weren't compared, SiGe among them. The channel's gap, which the barrier for electrons subtracts, is unchecked, as are the density, the permittivity and the bonds.", "properties": {}}, "caveats": ["By our own rule, a cell is partly crystallised if its cations' strongest Bragg peak is over half a perfect crystal's. Glassy ones have 0.15 to 0.4 of it, and some lie between.", "The hybrid's gaps of these glasses can miss those of real films by about 2 eV either way. Silica's is 9.9 eV against a measured 8.9 (Afanas'ev and Stesmans, 2000)."], "quench_ps": 14.1, "partly_crystallised": false, "density_g_cm3": 2.0, "optical_permittivity_zz": 2.104, "gap_ev": {"r2scan": 5.626, "hse06": 6.677, "dielectric_dependent_pbe0": 9.621, "dielectric_dependent_pbe0_with_vibrations": 9.295}, "cations": {"B": {"anions_around": 3.022, "median_bond_angstrom": 1.37}, "Y": {"anions_around": 7.0, "median_bond_angstrom": 2.349}}, "largest_force_left_ev_angstrom": 1.482, "structure_from_learned_potential": {"lattice_angstrom": [[12.125, 0.0, 0.0], [0.0, 12.125, 0.0], [0.0, 0.0, 12.125]], "sites_fractional": [["B", 0.4976, 0.655, 0.0665], ["O", 0.9877, 0.0644, 0.4492], ["O", 0.7011, 0.5597, 0.8407], ["O", 0.8045, 0.989, 0.0263], ["B", 0.4699, 0.7848, 0.4062], ["O", 0.3133, 0.1837, 0.3144], ["O", 0.1285, 0.453, 0.3077], ["B", 0.4615, 0.2665, 0.0593], ["O", 0.8747, 0.5971, 0.4806], ["Y", 0.0406, 0.5201, 0.4383], ["B", 0.6323, 0.7933, 0.9748], ["O", 0.8936, 0.222, 0.8644], ["O", 0.4018, 0.3864, 0.775], ["B", 0.6356, 0.1527, 0.1225], ["O", 0.0409, 0.6598, 0.7749], ["B", 0.2154, 0.2027, 0.259], ["O", 0.3946, 0.9146, 0.8713], ["O", 0.0775, 0.7103, 0.4375], ["O", 0.2717, 0.9943, 0.3349], ["O", 0.8931, 0.4052, 0.3835], ["O", 0.0857, 0.1646, 0.5914], ["B", 0.344, 0.0828, 0.3538], ["O", 0.1745, 0.4647, 0.1179], ["Y", 0.4399, 0.6786, 0.6452], ["O", 0.234, 0.9125, 0.5659], ["B", 0.8029, 0.1616, 0.8331], ["O", 0.5794, 0.4468, 0.4309], ["O", 0.3929, 0.746, 0.4796], ["B", 0.5992, 0.1725, 0.811], ["O", 0.0549, 0.3197, 0.9059], ["B", 0.7948, 0.7012, 0.1983], ["B", 0.4044, 0.7166, 0.2408], ["O", 0.513, 0.8892, 0.4187], ["B", 0.4227, 0.8377, 0.7943], ["B", 0.1632, 0.4072, 0.2139], ["O", 0.8244, 0.7849, 0.1468], ["B", 0.3135, 0.9901, 0.848], ["B", 0.0693, 0.1306, 0.6992], ["O", 0.8437, 0.2213, 0.3286], ["O", 0.1353, 0.5145, 0.5884], ["B", 0.6967, 0.9884, 0.0146], ["B", 0.1107, 0.5314, 0.0554], ["B", 0.6172, 0.5016, 0.7978], ["O", 0.059, 0.786, 0.0136], ["O", 0.5778, 0.4465, 0.155], ["B", 0.3652, 0.4124, 0.6726], ["O", 0.1593, 0.6151, 0.9999], ["B", 0.9736, 0.6716, 0.6861], ["O", 0.0911, 0.9401, 0.3388], ["B", 0.7545, 0.6266, 0.9102], ["O", 0.4204, 0.6557, 0.1465], ["O", 0.854, 0.6022, 0.9584], ["O", 0.5625, 0.2454, 0.1203], ["O", 0.6985, 0.2031, 0.8523], ["Y", 0.737, 0.5015, 0.3815], ["O", 0.1271, 0.1863, 0.7793], ["B", 0.9132, 0.9999, 0.7759], ["O", 0.3901, 0.1856, 0.0365], ["B", 0.7544, 0.2384, 0.2626], ["O", 0.7653, 0.6156, 0.2486], ["O", 0.8829, 0.6043, 0.6795], ["O", 0.9181, 0.8997, 0.8175], ["B", 0.6353, 0.5739, 0.6085], ["O", 0.2171, 0.67, 0.6866], ["B", 0.2836, 0.9196, 0.6628], ["O", 0.3227, 0.5189, 0.6588], ["B", 0.1355, 0.247, 0.8724], ["B", 0.5336, 0.351, 0.4035], ["O", 0.4345, 0.0681, 0.4147], ["O", 0.5166, 0.2683, 0.4814], ["O", 0.1879, 0.7475, 0.8657], ["O", 0.9921, 0.7506, 0.6101], ["O", 0.1387, 0.1159, 0.2555], ["O", 0.5879, 0.0898, 0.7348], ["O", 0.4951, 0.7299, 0.3106], ["O", 0.2597, 0.9926, 0.7477], ["O", 0.8831, 0.4112, 0.9203], ["O", 0.6251, 0.0753, 0.0462], ["O", 0.5828, 0.4083, 0.847], ["O", 0.3725, 0.8483, 0.6882], ["O", 0.5329, 0.0059, 0.5718], ["Y", 0.2318, 0.8118, 0.4148], ["B", 0.0102, 0.9597, 0.4203], ["O", 0.6374, 0.9036, 0.965], ["B", 0.2158, 0.5626, 0.6418], ["B", 0.4444, 0.2614, 0.5642], ["B", 0.1491, 0.6968, 0.7759], ["O", 0.5057, 0.2321, 0.8388], ["O", 0.373, 0.3487, 0.5825], ["O", 0.7036, 0.3398, 0.2541], ["B", 0.5117, 0.46, 0.0661], ["B", 0.4912, 0.986, 0.4693], ["O", 0.7133, 0.1515, 0.2039], ["O", 0.4429, 0.1725, 0.6322], ["O", 0.5974, 0.6593, 0.5545], ["O", 0.1932, 0.2966, 0.2079], ["O", 0.0001, 0.0467, 0.7184], ["O", 0.513, 0.5576, 0.01], ["O", 0.2302, 0.2495, 0.9363], ["O", 0.4893, 0.751, 0.8018], ["O", 0.7221, 0.7337, 0.9305], ["B", 0.0215, 0.1593, 0.4997], ["B", 0.9156, 0.506, 0.9723], ["O", 0.5713, 0.5315, 0.6967], ["O", 0.5553, 0.7476, 0.0411], ["B", 0.9425, 0.3171, 0.8971], ["O", 0.9994, 0.5091, 0.0455], ["B", 0.1302, 0.7199, 0.9656], ["O", 0.4465, 0.3734, 0.0297], ["B", 0.008, 0.7722, 0.5014], ["B", 0.9082, 0.295, 0.3859], ["B", 0.1644, 0.0199, 0.3043], ["B", 0.3027, 0.1682, 0.9631], ["O", 0.2875, 0.0639, 0.9278], ["O", 0.9621, 0.8714, 0.467], ["O", 0.9916, 0.2588, 0.4546], ["O", 0.3057, 0.7579, 0.2673], ["O", 0.8166, 0.0633, 0.7844], ["B", 0.5204, 0.0906, 0.6448], ["O", 0.5127, 0.3201, 0.2965], ["B", 0.5883, 0.3484, 0.2153], ["O", 0.7345, 0.5201, 0.5864], ["B", 0.4947, 0.3425, 0.8214], ["B", 0.8335, 0.5794, 0.5817], ["Y", 0.8931, 0.8383, 0.9799]]}, "structure_after_r2scan": {"lattice_angstrom": [[11.643, 0.761, -0.58], [0.761, 12.297, -0.304], [-0.58, -0.304, 12.443]], "sites_fractional": [["B", 0.5121, 0.673, 0.0815], ["O", 0.9567, 0.1057, 0.4843], ["O", 0.6765, 0.5649, 0.8644], ["O", 0.8145, 0.9506, 0.0292], ["B", 0.481, 0.6996, 0.4635], ["O", 0.3431, 0.1531, 0.343], ["O", 0.0975, 0.4791, 0.3194], ["B", 0.4863, 0.2887, 0.0425], ["O", 0.8115, 0.6546, 0.4876], ["Y", 0.9818, 0.5779, 0.4139], ["B", 0.6327, 0.7931, 0.9808], ["O", 0.9057, 0.239, 0.8065], ["O", 0.3863, 0.4288, 0.6972], ["B", 0.6692, 0.1686, 0.1289], ["O", 0.0343, 0.7001, 0.7822], ["B", 0.2332, 0.211, 0.3227], ["O", 0.3921, 0.8775, 0.8592], ["O", 0.0615, 0.7464, 0.4319], ["O", 0.2616, 0.987, 0.3402], ["O", 0.8673, 0.445, 0.412], ["O", 0.0654, 0.1796, 0.6366], ["B", 0.3591, 0.0437, 0.3627], ["O", 0.1325, 0.4109, 0.1417], ["Y", 0.3831, 0.6204, 0.6451], ["O", 0.2461, 0.9151, 0.5439], ["B", 0.8103, 0.1836, 0.8013], ["O", 0.6117, 0.4222, 0.4499], ["O", 0.3642, 0.6885, 0.4857], ["B", 0.5997, 0.1989, 0.755], ["O", 0.0753, 0.3242, 0.8522], ["B", 0.8294, 0.6744, 0.1876], ["B", 0.4451, 0.7081, 0.2682], ["O", 0.505, 0.8114, 0.4739], ["B", 0.3875, 0.7875, 0.7909], ["B", 0.1472, 0.4041, 0.2522], ["O", 0.8431, 0.7266, 0.1084], ["B", 0.3539, 0.9803, 0.8213], ["B", 0.061, 0.1135, 0.7213], ["O", 0.8796, 0.2624, 0.3349], ["O", 0.0458, 0.5521, 0.583], ["B", 0.703, 0.9735, 0.0396], ["B", 0.1071, 0.4951, 0.0735], ["B", 0.5979, 0.5166, 0.8005], ["O", 0.0832, 0.7491, 0.0173], ["O", 0.5386, 0.4635, 0.1906], ["B", 0.3242, 0.4026, 0.5993], ["O", 0.1776, 0.5731, 0.07], ["B", 0.9721, 0.7418, 0.6886], ["O", 0.0737, 0.9821, 0.3742], ["B", 0.746, 0.6436, 0.8867], ["O", 0.5108, 0.7188, 0.1828], ["O", 0.8642, 0.6165, 0.907], ["O", 0.5856, 0.2681, 0.1194], ["O", 0.6996, 0.2391, 0.7948], ["Y", 0.6895, 0.5439, 0.3778], ["O", 0.131, 0.1332, 0.8143], ["B", 0.9193, 0.9967, 0.78], ["O", 0.457, 0.2028, 0.9807], ["B", 0.7863, 0.2724, 0.262], ["O", 0.8176, 0.6199, 0.2689], ["O", 0.8587, 0.7227, 0.672], ["O", 0.9265, 0.8963, 0.8142], ["B", 0.6308, 0.5865, 0.62], ["O", 0.2028, 0.6025, 0.7106], ["B", 0.2882, 0.9059, 0.6454], ["O", 0.2452, 0.4888, 0.5626], ["B", 0.1559, 0.2324, 0.8548], ["B", 0.5619, 0.3342, 0.4124], ["O", 0.4592, 0.9898, 0.4034], ["O", 0.5352, 0.2584, 0.4829], ["O", 0.1978, 0.6306, 0.8974], ["O", 0.0281, 0.7857, 0.6145], ["O", 0.1384, 0.1568, 0.3405], ["O", 0.598, 0.0978, 0.7064], ["O", 0.5121, 0.6555, 0.3555], ["O", 0.3093, 0.9941, 0.7159], ["O", 0.8928, 0.4292, 0.8541], ["O", 0.6492, 0.0776, 0.0735], ["O", 0.5421, 0.436, 0.8349], ["O", 0.3186, 0.8016, 0.6901], ["O", 0.5355, 0.961, 0.587], ["Y", 0.2318, 0.808, 0.3981], ["B", 0.9913, 0.0027, 0.4502], ["O", 0.6223, 0.8978, 0.0184], ["B", 0.1542, 0.5467, 0.6192], ["B", 0.4422, 0.2371, 0.529], ["B", 0.1433, 0.6482, 0.799], ["O", 0.4945, 0.2649, 0.7579], ["O", 0.3453, 0.3147, 0.5352], ["O", 0.7125, 0.3681, 0.2522], ["B", 0.477, 0.4811, 0.093], ["B", 0.496, 0.9191, 0.4873], ["O", 0.7637, 0.1808, 0.1991], ["O", 0.4383, 0.1403, 0.574], ["O", 0.563, 0.6352, 0.538], ["O", 0.2208, 0.3117, 0.2877], ["O", 0.998, 0.0287, 0.7143], ["O", 0.4627, 0.5794, 0.047], ["O", 0.2631, 0.2469, 0.9051], ["O", 0.4415, 0.6873, 0.8019], ["O", 0.713, 0.755, 0.9034], ["B", 0.9953, 0.1927, 0.5423], ["B", 0.9253, 0.5122, 0.9222], ["O", 0.5716, 0.5341, 0.6901], ["O", 0.5751, 0.7124, 0.009], ["B", 0.957, 0.33, 0.8371], ["O", 0.0063, 0.4978, 0.005], ["B", 0.1504, 0.6576, 0.9969], ["O", 0.4349, 0.3927, 0.0354], ["B", 0.011, 0.8147, 0.5091], ["B", 0.9022, 0.3372, 0.4189], ["B", 0.1539, 0.0473, 0.3511], ["B", 0.3595, 0.1725, 0.9216], ["O", 0.3694, 0.0657, 0.8909], ["O", 0.9497, 0.9155, 0.4867], ["O", 0.9633, 0.2975, 0.5118], ["O", 0.3355, 0.7501, 0.2719], ["O", 0.8261, 0.0741, 0.804], ["B", 0.523, 0.0675, 0.6217], ["O", 0.5403, 0.3082, 0.3039], ["B", 0.5911, 0.3584, 0.2252], ["O", 0.7455, 0.5827, 0.6417], ["B", 0.4759, 0.3755, 0.765], ["B", 0.8083, 0.656, 0.5949], ["Y", 0.9099, 0.809, 0.9563]]}, "run_times": ["r²SCAN and HSE06 on the channel's crystal in our DFT code (8 atoms): 59 s on 16 vCPUs (AMD EPYC).", "melt, quench and vibrations of the glass with PET-MAD, 6 runs (125 atoms): 1,963 to 2,619 s each on 4 vCPUs (AMD EPYC).", "r²SCAN relaxation of the glass in our DFT code, 6 runs (125 atoms): 328 to 1,206 s each on 16 vCPUs (Intel Xeon).", "levels of the glass in our DFT code, once with HSE06 and twice with dielectric-dependent PBE0, 6 runs (125 atoms): 418 to 707 s each on 16 vCPUs (Intel Xeon).", "melt and quench of the insulator on the channel with PET-MAD, 10 runs (325 atoms): 1,484 to 2,326 s each on 16 vCPUs (AMD EPYC, Intel Xeon).", "r²SCAN relaxation of the stack in our DFT code, 10 runs (325 atoms): 506 to 1,696 s each on 16 vCPUs (AMD EPYC, Intel Xeon)."]}